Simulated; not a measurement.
{"material": "amorphous SiO₂/largely crystalline HfO₂ with an oxide layer of 50% B and 50% Bi", "family": "dipole layers between amorphous silica and largely crystalline hafnia", "design": {"dopant": "Bi", "codopant": "B", "share": 50}, "added_cations_1e14_per_cm2": {"B": 3.63, "Bi": 3.63}, "method": "Learned potentials made this structure. NEP89 quenched the two films, and PET-MAD relaxed them, and then, with every mass set to 25 u, melted the middle of the stack at 5000 K, held it at 3200 K for 4.5 ps, cooled it to 1400 K in 9 ps and then to 100 K, and relaxed it. r²SCAN at 500 eV (PAW, Γ point, dipole correction) then relaxed it for up to 12 steps, towards 0.12 eV/Å. Atoms tagged 0 stayed where the potentials put them, and those tagged 2 moved as one body. The undoped stacks' and crystalline oxides' values were calculated beforehand in the DFT code, with the same PAW files. A threshold shift is the vacuum step of a blank, which is the same stack with a layer of HfO₂, less this stack's.", "check_against_measurements": "This method missed its check: for six elements, differences between mean shifts were 0.32 V off, where 0.25 was allowed and predicting no change gives 0.44. That supports a large change's direction, and not its size. The other quantities are unchecked. No measured shift was compared for B. No measured shift was compared for Bi.", "limits": "There is no silicon channel, gate metal or fixed charge, and the layer was put at the interface by hand. The potentials have no explicit long-range electrostatics. PET-MAD's energies favour large dipoles more than r²SCAN's do, so it probably exaggerates differences between layers. The slab's free faces can set its gap. The melt's height is fixed by an assumed volume for each oxide, which the added thickness mostly repeats.", "note": "This is one small glass. Its step scatters from glass to glass by 0.6 to 1.2 V, depending on the layer, so only the mean of many is a prediction. A state's shares are as the DFT code divides it among the atoms, and another division would give other shares.", "zero_of_the_shifts": "The blank only adds HfO₂ to HfO₂, which should shift nothing, yet its vacuum step lies 0.26 ± 0.05 V from that of the stack with no layer, for an unknown cause. So the zero of these shifts is unsure by about that much, and those from the blank were mostly more negative than the measured ones.", "threshold_shift_of_all_cells_V": {"mean": -0.601, "standard_error": 0.066, "cells": 128, "mean_from_the_stack_with_no_layer": -0.336}, "r2SCAN": {"vacuum_step_hafnia_less_silica_eV": 0.013, "slab_gap_eV": 3.22, "highest_filled_state_shares": {"O": 0.95, "Si": 0.0, "Hf": 0.05, "B": 0.0, "Bi": 0.0}, "lowest_empty_state_shares": {"O": 0.42, "Si": 0.03, "Hf": 0.03, "B": 0.0, "Bi": 0.51}, "threshold_shift_V": -1.303, "largest_force_left_eV_per_angstrom": 0.088, "dopants": {"B": {"effective_coordination_number": 2.96, "oxygen_bond_angstrom": 1.374, "share_of_its_oxygens_on_Si": 0.27, "share_of_its_oxygens_on_Hf": 0.55}, "Bi": {"effective_coordination_number": 3.53, "oxygen_bond_angstrom": 2.181, "share_of_its_oxygens_on_Si": 0.23, "share_of_its_oxygens_on_Hf": 0.77}}, "Si_O_Si_bridges": 45, "oxygens_on_one_Si": 6, "O_O_bonds": 0}, "structure_from_the_learned_potentials": {"cell_angstrom": [10.5, 10.5, 29.0], "elements": "O O O Si O Si Si Si Si O O O Si O O Si O O Si O Si O O Si O Si O Si O Si O O O O O Si O O Si O Si O O O O O O Si O O O O O O O Si O Si Si Si Si O Si O O O O O Si O O O O Hf O Hf Hf O O O O O O O O O Hf Hf O O O Hf O Hf O O O O Hf O Hf O O O Hf O Hf Hf O O O O Hf Hf Hf O Hf Hf O Hf O O O Hf Hf Hf O O O Hf O Hf O O O O O O O O Hf O O O O O B Bi O B B O O Bi O Bi O O O B O Bi O O", "tags": "10100111100101111100001100001000111111010101001000010001111010110101010022122122122221112121112222212211211121221221111211112212122111212111122211111111111111111111", "positions_angstrom": [[2.577, 5.15, 10.337], [8.64, 5.703, 7.482], [2.292, 9.787, 9.045], [5.654, 4.928, 6.672], [6.681, 10.021, 8.781], [5.912, 0.927, 9.07], [9.657, 3.193, 13.709], [2.492, 6.419, 11.384], [1.481, 4.753, 9.187], [6.353, 4.644, 8.118], [8.553, 8.902, 7.363], [1.457, 2.444, 12.201], [1.719, 0.686, 8.463], [7.875, 0.629, 11.947], [9.135, 6.195, 11.382], [9.082, 10.228, 11.359], [4.557, 0.476, 9.868], [0.094, 0.179, 11.743], [2.967, 1.622, 5.894], [2.766, 3.223, 5.583], [8.082, 9.222, 8.861], [2.188, 3.916, 7.952], [7.995, 7.771, 9.552], [1.402, 1.094, 11.365], [8.873, 7.211, 5.335], [7.969, 4.474, 8.329], [9.904, 9.843, 5.323], [2.728, 4.519, 6.536], [9.528, 3.743, 12.207], [0.227, 0.651, 5.864], [0.451, 7.987, 6.704], [4.494, 1.259, 5.4], [6.874, 2.969, 12.806], [9.072, 10.166, 9.735], [8.196, 4.373, 9.905], [2.922, 8.333, 9.277], [1.368, 1.524, 9.792], [6.532, 7.194, 11.52], [8.563, 2.838, 5.941], [2.728, 0.222, 11.743], [8.208, 5.837, 5.911], [6.615, 1.938, 10.17], [2.876, 1.287, 7.488], [5.207, 1.188, 12.286], [8.455, 3.114, 7.554], [5.592, 3.574, 5.807], [1.495, 6.15, 12.619], [9.53, 8.482, 6.15], [0.432, 0.506, 7.479], [6.58, 5.996, 5.864], [1.726, 0.815, 5.201], [2.041, 7.728, 10.523], [4.114, 5.325, 6.798], [0.811, 6.047, 8.49], [7.326, 1.817, 5.525], [8.094, 7.415, 11.123], [4.862, 9.199, 11.961], [4.307, 0.128, 11.445], [5.029, 7.751, 11.258], [1.43, 6.865, 7.238], [6.682, 1.725, 11.801], [1.761, 5.754, 6.087], [9.437, 4.655, 10.9], [0.229, 4.193, 10.034], [8.563, 4.352, 5.255], [4.021, 6.656, 11.912], [5.712, 1.647, 7.639], [4.481, 8.054, 9.728], [5.797, 2.002, 6.068], [8.78, 8.698, 11.879], [2.737, 7.598, 7.869], [9.898, 2.016, 5.56], [8.25, 3.057, 21.985], [9.724, 10.056, 23.37], [7.052, 1.299, 20.031], [9.726, 3.056, 23.37], [1.887, 8.306, 22.267], [6.954, 8.513, 20.182], [0.52, 4.804, 23.737], [3.0, 6.556, 21.982], [6.873, 6.019, 18.346], [5.721, 6.558, 21.788], [8.579, 1.307, 23.798], [3.328, 4.806, 23.796], [8.248, 6.559, 21.986], [0.54, 3.612, 14.492], [6.446, 4.873, 16.739], [2.497, 8.461, 16.93], [0.519, 8.306, 23.74], [9.203, 9.888, 14.533], [5.72, 10.056, 21.789], [5.822, 10.07, 19.552], [3.012, 1.577, 17.205], [7.899, 7.651, 18.588], [0.474, 3.055, 21.782], [5.768, 1.306, 23.745], [3.002, 3.056, 21.981], [8.58, 8.308, 23.799], [4.474, 3.055, 23.372], [1.469, 6.872, 17.802], [7.137, 1.307, 22.274], [3.327, 1.307, 23.795], [4.047, 9.447, 18.869], [5.921, 1.21, 17.801], [7.139, 4.807, 22.272], [1.422, 1.03, 20.089], [5.651, 8.185, 16.188], [2.902, 0.552, 18.918], [0.471, 10.055, 21.783], [8.748, 7.77, 16.704], [0.472, 6.556, 21.783], [8.58, 4.809, 23.797], [0.184, 9.839, 19.68], [7.135, 8.307, 22.275], [1.889, 4.804, 22.267], [7.789, 3.385, 17.787], [2.892, 5.335, 17.857], [1.398, 2.244, 16.137], [9.518, 1.591, 13.777], [4.471, 10.056, 23.373], [8.703, 5.446, 16.361], [1.41, 9.852, 17.997], [9.077, 0.034, 18.732], [0.689, 6.61, 19.681], [1.888, 1.306, 22.266], [9.724, 6.556, 23.369], [6.88, 9.175, 14.901], [5.769, 4.805, 23.742], [0.677, 0.626, 15.159], [4.472, 6.555, 23.372], [5.723, 3.055, 21.788], [8.124, 1.347, 17.671], [1.621, 8.366, 20.207], [9.671, 8.005, 19.517], [3.326, 8.306, 23.794], [2.267, 5.206, 19.728], [0.519, 1.307, 23.737], [3.946, 7.052, 17.11], [9.807, 5.23, 19.152], [4.627, 4.324, 17.486], [9.716, 4.232, 17.528], [2.999, 10.056, 21.982], [8.248, 10.057, 21.986], [5.767, 8.306, 23.747], [1.733, 8.061, 15.223], [6.123, 6.381, 15.557], [7.913, 10.012, 15.101], [2.439, 3.817, 13.356], [6.122, 3.401, 15.111], [9.993, 0.555, 14.53], [7.067, 3.334, 14.149], [4.388, 1.3, 20.011], [10.02, 2.231, 17.133], [4.823, 1.217, 15.867], [7.748, 0.656, 15.862], [0.432, 7.96, 13.659], [4.123, 9.546, 16.019], [2.972, 2.502, 14.86], [1.385, 4.139, 17.081], [9.035, 6.735, 15.888], [8.346, 3.702, 14.506], [5.654, 2.877, 19.516], [6.538, 8.986, 17.782], [9.628, 6.735, 14.665]]}, "structure_after_r2SCAN": {"cell_angstrom": [10.5, 10.5, 29.0], "elements": "O O O Si O Si Si Si Si O O O Si O O Si O O Si O Si O O Si O Si O Si O Si O O O O O Si O O Si O Si O O O O O O Si O O O O O O O Si O Si Si Si Si O Si O O O O O Si O O O O Hf O Hf Hf O O O O O O O O O Hf Hf O O O Hf O Hf O O O O Hf O Hf O O O Hf O Hf Hf O O O O Hf Hf Hf O Hf Hf O Hf O O O Hf Hf Hf O O O Hf O Hf O O O O O O O O Hf O O O O O B Bi O B B O O Bi O Bi O O O B O Bi O O", "tags": "10100111100101111100001100001000111111010101001000010001111010110101010022122122122221112121112222212211211121221221111211112212122111212111122211111111111111111111", "positions_angstrom": [[2.599, 5.163, 10.314], [8.64, 5.703, 7.482], [2.3, 9.786, 9.026], [5.654, 4.928, 6.672], [6.681, 10.021, 8.781], [5.93, 0.937, 9.076], [9.767, 3.248, 13.735], [2.524, 6.423, 11.368], [1.491, 4.757, 9.186], [6.353, 4.644, 8.118], [8.553, 8.902, 7.363], [1.528, 2.444, 12.203], [1.719, 0.686, 8.463], [7.918, 0.622, 11.945], [9.158, 6.19, 11.356], [9.12, 10.221, 11.355], [4.572, 0.5, 9.868], [0.128, 0.185, 11.736], [2.967, 1.622, 5.894], [2.766, 3.223, 5.583], [8.082, 9.222, 8.861], [2.188, 3.916, 7.952], [8.0, 7.772, 9.549], [1.441, 1.098, 11.372], [8.873, 7.211, 5.335], [7.969, 4.474, 8.329], [9.904, 9.843, 5.323], [2.728, 4.519, 6.536], [9.615, 3.762, 12.214], [0.227, 0.651, 5.864], [0.451, 7.987, 6.704], [4.494, 1.259, 5.4], [6.973, 2.96, 12.814], [9.086, 10.158, 9.728], [8.218, 4.361, 9.901], [2.943, 8.341, 9.27], [1.384, 1.52, 9.793], [6.56, 7.199, 11.517], [8.563, 2.838, 5.941], [2.763, 0.21, 11.737], [8.208, 5.837, 5.911], [6.653, 1.937, 10.169], [2.876, 1.287, 7.488], [5.255, 1.202, 12.283], [8.455, 3.114, 7.554], [5.592, 3.574, 5.807], [1.536, 6.167, 12.602], [9.53, 8.482, 6.15], [0.432, 0.506, 7.479], [6.58, 5.996, 5.864], [1.726, 0.815, 5.201], [2.071, 7.737, 10.515], [4.114, 5.325, 6.798], [0.811, 6.047, 8.49], [7.326, 1.817, 5.525], [8.123, 7.414, 11.119], [4.906, 9.21, 11.94], [4.345, 0.147, 11.448], [5.061, 7.758, 11.241], [1.43, 6.865, 7.238], [6.737, 1.728, 11.807], [1.761, 5.754, 6.087], [9.463, 4.647, 10.901], [0.242, 4.185, 10.016], [8.563, 4.352, 5.255], [4.055, 6.66, 11.888], [5.712, 1.647, 7.639], [4.506, 8.065, 9.711], [5.797, 2.002, 6.068], [8.822, 8.69, 11.865], [2.737, 7.598, 7.869], [9.898, 2.016, 5.56], [8.655, 3.032, 21.994], [10.128, 10.032, 23.379], [7.423, 1.295, 19.962], [10.13, 3.032, 23.379], [2.291, 8.281, 22.276], [7.337, 8.49, 20.196], [0.924, 4.78, 23.746], [3.404, 6.531, 21.991], [7.206, 6.066, 18.334], [6.125, 6.533, 21.797], [8.983, 1.283, 23.807], [3.732, 4.782, 23.805], [8.653, 6.535, 21.995], [0.659, 3.633, 14.517], [6.793, 4.874, 16.764], [2.704, 8.399, 16.857], [0.924, 8.282, 23.749], [9.378, 9.909, 14.468], [6.124, 10.032, 21.798], [6.157, 10.019, 19.604], [3.301, 1.566, 17.213], [8.257, 7.686, 18.576], [0.878, 3.031, 21.791], [6.172, 1.281, 23.754], [3.406, 3.032, 21.99], [8.984, 8.284, 23.808], [4.878, 3.03, 23.381], [1.747, 6.82, 17.784], [7.541, 1.283, 22.283], [3.731, 1.282, 23.804], [4.413, 9.37, 18.962], [6.176, 1.217, 17.793], [7.543, 4.783, 22.281], [1.817, 0.98, 20.085], [5.91, 8.163, 16.261], [3.269, 0.478, 18.908], [0.875, 10.03, 21.792], [9.058, 7.791, 16.662], [0.876, 6.532, 21.792], [8.984, 4.784, 23.806], [0.545, 9.801, 19.704], [7.539, 8.283, 22.284], [2.293, 4.78, 22.276], [8.088, 3.385, 17.818], [3.198, 5.302, 17.842], [1.64, 2.196, 16.191], [9.604, 1.648, 13.802], [4.875, 10.031, 23.382], [9.102, 5.44, 16.427], [1.746, 9.822, 17.986], [9.406, -0.064, 18.747], [1.04, 6.584, 19.706], [2.292, 1.282, 22.275], [10.129, 6.532, 23.378], [7.056, 9.253, 14.958], [6.173, 4.781, 23.751], [0.825, 0.678, 15.124], [4.876, 6.53, 23.381], [6.127, 3.031, 21.797], [8.426, 1.313, 17.789], [1.981, 8.338, 20.203], [10.039, 7.964, 19.504], [3.731, 8.282, 23.803], [2.635, 5.186, 19.717], [0.923, 1.283, 23.746], [4.201, 7.028, 17.039], [10.156, 5.171, 19.255], [4.969, 4.352, 17.518], [10.036, 4.201, 17.627], [3.403, 10.032, 21.992], [8.652, 10.033, 21.995], [6.171, 8.282, 23.756], [1.926, 8.047, 15.149], [6.47, 6.385, 15.591], [8.139, 10.032, 15.144], [2.526, 3.807, 13.378], [6.266, 3.376, 15.139], [10.134, 0.604, 14.511], [7.179, 3.357, 14.151], [4.725, 1.258, 20.042], [10.326, 2.189, 17.271], [5.082, 1.186, 15.887], [8.091, 0.637, 15.968], [0.557, 7.986, 13.632], [4.361, 9.529, 16.081], [3.13, 2.479, 14.832], [1.678, 4.097, 17.086], [9.323, 6.722, 15.883], [8.443, 3.802, 14.489], [5.953, 2.854, 19.519], [6.858, 8.994, 17.802], [9.801, 6.704, 14.604]]}, "run_times": ["melt and quench of 2 cells with the learned potential PET-MAD, 64 runs (164 atoms): 2,165 to 8,249 s each on 4 vCPUs (AMD EPYC, Intel Xeon).", "r²SCAN relaxation, 128 runs (164 atoms): 113 to 926 s each on 16 vCPUs (AMD EPYC, Intel Xeon).", "HSE06 single point, 4 runs (164 atoms): 850 to 1,168 s each on 16 vCPUs (Intel Xeon)."]}